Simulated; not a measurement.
{"formula": "Ba3SrFe2O9", "space_group": "P-3m1", "property": "altermagnetism and spin splitting", "method": {"name": "r²SCAN+U (U = 2.5 eV on Fe)", "program": "dft", "known_error": "Its classing of a given order agreed with a second analysis for all 137 antiferromagnets in our tests, so it is as sure as the calculated order and structure."}, "notes": ["The remaining notes are on the crystal's structure and ground state.", "In our tests on oxides, the gap in r²SCAN with a U missed measured ones by 0.5 eV on average, and was about as often too wide as too narrow.", "r²SCAN+U can choose the wrong magnetic order, or give one to a crystal that really has none."], "structure": {"cell": {"a": 5.74, "c": 7.339}, "sites": [["Ba", "1a", 0, 0, 0], ["Ba", "2d", "1/3", "2/3", 0.301], ["Sr", "1b", 0, 0, 0.5], ["Fe", "2d", "1/3", "2/3", 0.8399], ["O", "3e", 0.5, 0, 0], ["O", "6i", 0.1839, 0.8161, 0.7034]], "relaxed_in": "r²SCAN+U (U = 2.5 eV on Fe)", "starting_structure": "a calculated one from the Alexandria database"}, "values": {"is_altermagnet": false, "largest_spin_moment_within_a_sphere_μB": 2.76}, "ground_state": {"method": "r²SCAN+U", "program": "dft", "energy_above_hull_meV_per_atom": 86, "magnetic_order": "antiferromagnetic"}, "notes_on_the_results": {"notes": ["In the calculated order, spins are parallel out to 5.74 Å, and opposed in all of the Fe–Fe pairs at 5.99 Å and in none at 7.03 Å. The real crystal's pattern can be another.", "It isn't an altermagnet, since a translation takes one spin's atoms to the other's, which makes the two spins' bands the same at every k-point. None of the orders that were searched is one."]}}